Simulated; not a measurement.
{"material": "amorphous SiO₂/largely crystalline HfO₂ with an oxide layer of 75% Pa and 25% Ga", "family": "dipole layers between amorphous silica and largely crystalline hafnia", "design": {"dopant": "Pa", "codopant": "Ga", "share": 25}, "added_cations_1e14_per_cm2": {"Ga": 1.81, "Pa": 5.44}, "method": "Learned potentials made this structure. NEP89 quenched the two films, and PET-MAD relaxed them, and then, with every mass set to 25 u, melted the middle of the stack at 5000 K, held it at 3200 K for 4.5 ps, cooled it to 1400 K in 9 ps and then to 100 K, and relaxed it. r²SCAN at 500 eV (PAW, Γ point, dipole correction) then relaxed it for up to 12 steps, towards 0.12 eV/Å. Atoms tagged 0 stayed where the potentials put them, and those tagged 2 moved as one body. The undoped stacks' and crystalline oxides' values were calculated beforehand in the DFT code, with the same PAW files. A threshold shift is the vacuum step of a blank, which is the same stack with a layer of HfO₂, less this stack's.", "check_against_measurements": "This method missed its check: for six elements, differences between mean shifts were 0.32 V off, where 0.25 was allowed and predicting no change gives 0.44. That supports a large change's direction, and not its size. The other quantities are unchecked. No measured shift was compared for Ga. No measured shift was compared for Pa.", "limits": "There is no silicon channel, gate metal or fixed charge, and the layer was put at the interface by hand. The potentials have no explicit long-range electrostatics. PET-MAD's energies favour large dipoles more than r²SCAN's do, so it probably exaggerates differences between layers. The slab's free faces can set its gap. The melt's height is fixed by an assumed volume for each oxide, which the added thickness mostly repeats.", "note": "This is one small glass. Its step scatters from glass to glass by 0.6 to 1.2 V, depending on the layer, so only the mean of many is a prediction. A state's shares are as the DFT code divides it among the atoms, and another division would give other shares.", "zero_of_the_shifts": "The blank only adds HfO₂ to HfO₂, which should shift nothing, yet its vacuum step lies 0.26 ± 0.05 V from that of the stack with no layer, for an unknown cause. So the zero of these shifts is unsure by about that much, and those from the blank were mostly more negative than the measured ones. This layer's mean shift is negative from the blank and positive from the stack with no layer, so the calculation doesn't show which way it moves a threshold.", "threshold_shift_of_all_cells_V": {"mean": -0.136, "standard_error": 0.065, "cells": 128, "mean_from_the_stack_with_no_layer": 0.129}, "r2SCAN": {"vacuum_step_hafnia_less_silica_eV": -1.479, "slab_gap_eV": 2.912, "highest_filled_state_shares": {"O": 0.94, "Si": 0.0, "Hf": 0.03, "Pa": 0.03, "Ga": 0.0}, "lowest_empty_state_shares": {"O": 0.12, "Si": 0.0, "Hf": 0.0, "Pa": 0.88, "Ga": 0.0}, "threshold_shift_V": -0.114, "largest_force_left_eV_per_angstrom": 0.285, "dopants": {"Ga": {"effective_coordination_number": 3.91, "oxygen_bond_angstrom": 1.834, "share_of_its_oxygens_on_Si": 0.25, "share_of_its_oxygens_on_Hf": 0.38}, "Pa": {"effective_coordination_number": 5.78, "oxygen_bond_angstrom": 2.195, "share_of_its_oxygens_on_Si": 0.18, "share_of_its_oxygens_on_Hf": 0.61}}, "Si_O_Si_bridges": 44, "oxygens_on_one_Si": 8, "O_O_bonds": 0}, "structure_from_the_learned_potentials": {"cell_angstrom": [10.5, 10.5, 29.0], "elements": "O O O Si O Si O Si O O O Si Si O Si O Si O O Si O O O Si Si O O O Si Si O Si O Si O Si O Si O Si O O Si O Si O O O O Si O O O O O O O O O O Si O Si O Si O O O O O Si O O O O O Hf O Hf Hf Hf Hf O O O O Hf O O Hf O O Hf O O Hf O O Hf O O O Hf O O O O Hf O Hf Hf O O O Hf O Hf O Hf O Hf O O Hf O O O O O O O O O O Hf Hf O Hf O Hf O O Hf O O O Pa O O O Pa Pa Pa Pa O Pa Ga O O O O O O O O Ga O O O O", "tags": "00010110010111000001011011011100011010101001101101001010110000110101000111112111221121212222221222112111212122122211121211122221211211212212211211111111111111111111111111", "positions_angstrom": [[5.747, 2.725, 7.474], [1.735, 3.892, 5.505], [0.318, 4.396, 7.652], [6.304, 3.003, 8.956], [6.294, 5.914, 7.334], [4.507, 4.57, 11.055], [1.581, 3.619, 9.728], [0.259, 4.372, 6.024], [9.318, 0.576, 5.244], [9.316, 5.156, 12.79], [5.131, 6.697, 5.238], [0.104, 8.878, 11.46], [0.729, 4.897, 9.154], [2.968, 3.729, 15.613], [8.843, 1.992, 5.904], [10.344, 5.91, 5.621], [7.461, 5.685, 8.436], [9.013, 8.357, 5.884], [1.593, 8.544, 7.608], [5.731, 7.156, 10.511], [6.5, 4.325, 5.283], [7.491, 0.362, 14.431], [10.137, 10.376, 11.953], [5.953, 2.95, 5.885], [1.557, 7.932, 9.083], [5.553, 4.715, 12.309], [3.918, 0.04, 8.47], [10.103, 5.294, 10.29], [10.249, 6.01, 11.784], [4.171, 8.936, 8.846], [9.634, 3.344, 5.414], [9.035, 6.769, 6.086], [1.346, 0.962, 8.276], [1.974, 2.875, 11.137], [1.813, 9.282, 15.063], [6.416, 5.857, 5.705], [0.368, 8.696, 9.877], [2.049, 9.017, 6.125], [6.751, 1.614, 9.619], [10.226, 0.905, 8.307], [7.034, 6.492, 9.789], [4.352, 7.884, 7.577], [3.193, 3.701, 6.233], [1.52, 6.32, 8.985], [5.812, 6.063, 13.194], [0.735, 9.336, 5.268], [2.936, 8.43, 9.762], [4.468, 6.094, 10.436], [9.304, 1.963, 7.473], [8.401, 4.958, 14.113], [8.743, 6.346, 7.658], [9.842, 10.011, 7.58], [5.652, 0.186, 19.428], [4.4, 3.028, 5.32], [5.812, 0.202, 12.255], [3.531, 5.275, 6.714], [5.129, 3.618, 9.915], [2.64, 1.426, 11.482], [7.236, 1.981, 5.569], [2.794, 10.474, 6.232], [9.833, 9.723, 5.98], [7.792, 6.409, 5.13], [9.839, 1.415, 11.394], [8.417, 1.853, 11.985], [3.943, 6.858, 6.34], [9.777, 1.152, 9.821], [7.516, 4.09, 8.753], [9.689, 7.581, 11.8], [2.828, 7.73, 5.527], [3.059, 2.506, 7.356], [2.815, 0.906, 7.585], [5.45, 8.605, 9.816], [2.269, 2.556, 20.282], [5.788, 0.993, 16.304], [7.158, 6.032, 14.053], [0.25, 0.073, 17.667], [0.558, 5.514, 23.44], [4.288, 2.582, 18.191], [4.026, 5.263, 15.987], [0.635, 1.31, 19.643], [2.309, 8.178, 22.335], [7.557, 5.515, 23.44], [0.353, 2.637, 18.179], [7.803, 10.484, 17.917], [7.558, 6.767, 21.856], [9.912, 8.071, 16.786], [9.307, 8.178, 22.338], [4.483, 5.502, 17.918], [7.556, 4.043, 22.052], [5.804, 2.927, 22.342], [0.556, 9.293, 22.052], [9.306, 4.367, 23.867], [7.559, 0.262, 23.446], [7.555, 1.516, 21.864], [2.426, 0.149, 19.371], [0.557, 0.261, 23.446], [5.812, 9.615, 23.867], [2.307, 4.365, 23.869], [0.122, 6.408, 16.181], [9.392, 0.152, 19.913], [7.56, 9.296, 22.048], [5.955, 7.332, 12.137], [9.295, 3.977, 18.605], [7.601, 5.119, 18.199], [5.802, 1.559, 23.818], [5.852, 7.881, 20.212], [2.305, 6.807, 23.807], [0.47, 6.528, 19.734], [5.807, 6.81, 23.809], [4.056, 5.514, 23.438], [9.334, 9.125, 18.417], [4.054, 4.041, 22.049], [9.305, 9.613, 23.87], [9.309, 1.557, 23.818], [3.939, 1.461, 19.782], [9.291, 5.324, 20.113], [3.996, 2.102, 16.182], [2.304, 1.555, 23.82], [7.538, 6.54, 19.749], [5.804, 4.369, 23.864], [5.873, 3.962, 18.487], [4.044, 9.785, 16.505], [3.897, 8.172, 18.418], [2.305, 2.924, 22.344], [0.557, 6.766, 21.854], [4.057, 6.767, 21.854], [2.31, 9.612, 23.865], [1.528, 8.877, 12.259], [9.31, 6.808, 23.812], [9.236, 2.66, 20.193], [0.198, 5.43, 17.999], [0.557, 1.514, 21.862], [9.268, 7.887, 20.152], [5.559, 3.753, 16.265], [9.305, 2.926, 22.343], [4.247, 6.608, 19.669], [4.054, 1.516, 21.862], [5.81, 8.178, 22.335], [4.517, 6.226, 14.196], [4.059, 0.262, 23.445], [4.062, 9.294, 22.051], [7.683, 3.512, 14.164], [7.597, 1.23, 19.671], [0.557, 4.041, 22.052], [5.882, 2.642, 20.198], [2.367, 1.178, 16.828], [5.871, 9.266, 17.772], [5.829, 5.325, 20.026], [7.566, 7.925, 18.248], [3.839, 9.031, 13.483], [2.226, 7.39, 13.756], [7.523, 2.097, 15.745], [2.234, 0.36, 13.431], [2.211, 9.369, 17.361], [2.318, 6.524, 15.948], [5.682, 9.903, 14.21], [0.591, 1.616, 16.499], [1.332, 6.076, 12.173], [1.026, 1.398, 14.589], [2.36, 6.158, 20.014], [0.946, 8.28, 18.834], [4.049, 1.168, 14.328], [6.211, 8.582, 15.812], [9.227, 5.182, 15.485], [9.474, 2.333, 16.04], [6.897, 1.211, 11.334], [0.348, 7.099, 14.312], [7.566, 2.63, 18.154], [0.465, 2.538, 11.792], [3.132, 3.948, 11.653]]}, "structure_after_r2SCAN": {"cell_angstrom": [10.5, 10.5, 29.0], "elements": "O O O Si O Si O Si O O O Si Si O Si O Si O O Si O O O Si Si O O O Si Si O Si O Si O Si O Si O Si O O Si O Si O O O O Si O O O O O O O O O O Si O Si O Si O O O O O Si O O O O O Hf O Hf Hf Hf Hf O O O O Hf O O Hf O O Hf O O Hf O O Hf O O O Hf O O O O Hf O Hf Hf O O O Hf O Hf O Hf O Hf O O Hf O O O O O O O O O O Hf Hf O Hf O Hf O O Hf O O O Pa O O O Pa Pa Pa Pa O Pa Ga O O O O O O O O Ga O O O O", "tags": "00010110010111000001011011011100011010101001101101001010110000110101000111112111221121212222221222112111212122122211121211122221211211212212211211111111111111111111111111", "positions_angstrom": [[5.747, 2.725, 7.474], [1.735, 3.892, 5.505], [0.318, 4.396, 7.652], [6.318, 2.997, 8.94], [6.294, 5.914, 7.334], [4.551, 4.537, 11.01], [1.633, 3.623, 9.734], [0.259, 4.372, 6.024], [9.318, 0.576, 5.244], [9.412, 5.068, 12.706], [5.131, 6.697, 5.238], [0.118, 8.832, 11.49], [0.775, 4.887, 9.137], [3.156, 3.34, 15.474], [8.843, 1.992, 5.904], [10.344, 5.91, 5.621], [7.461, 5.685, 8.436], [9.013, 8.357, 5.884], [1.593, 8.544, 7.608], [5.748, 7.149, 10.496], [6.5, 4.325, 5.283], [7.734, 0.217, 14.329], [10.151, 10.34, 11.91], [5.953, 2.95, 5.885], [1.589, 7.911, 9.077], [5.7, 4.639, 12.178], [3.918, 0.04, 8.47], [10.123, 5.297, 10.229], [10.305, 5.987, 11.727], [4.187, 8.94, 8.839], [9.634, 3.344, 5.414], [9.035, 6.769, 6.086], [1.346, 0.962, 8.276], [2.042, 2.848, 11.128], [2.272, 8.955, 15.223], [6.416, 5.857, 5.705], [0.414, 8.645, 9.909], [2.049, 9.017, 6.125], [6.789, 1.618, 9.584], [10.226, 0.905, 8.307], [7.055, 6.489, 9.789], [4.352, 7.884, 7.577], [3.193, 3.701, 6.233], [1.582, 6.3, 8.953], [5.926, 5.958, 13.106], [0.735, 9.336, 5.268], [2.959, 8.423, 9.758], [4.489, 6.081, 10.44], [9.304, 1.963, 7.473], [8.506, 4.854, 14.025], [8.743, 6.346, 7.658], [9.842, 10.011, 7.58], [5.979, -0.071, 19.592], [4.4, 3.028, 5.32], [5.976, 0.137, 12.176], [3.531, 5.275, 6.714], [5.099, 3.586, 9.842], [2.703, 1.395, 11.455], [7.236, 1.981, 5.569], [2.794, 10.474, 6.232], [9.833, 9.723, 5.98], [7.792, 6.409, 5.13], [9.916, 1.4, 11.402], [8.505, 1.882, 11.959], [3.943, 6.858, 6.34], [9.806, 1.156, 9.815], [7.516, 4.09, 8.753], [9.692, 7.538, 11.808], [2.828, 7.73, 5.527], [3.059, 2.506, 7.356], [2.815, 0.906, 7.585], [5.466, 8.595, 9.806], [2.475, 2.274, 20.096], [5.964, 0.734, 15.929], [7.261, 5.925, 13.973], [0.351, -0.073, 17.56], [0.723, 5.279, 23.238], [4.352, 2.494, 18.117], [4.132, 4.926, 15.805], [0.757, 1.145, 19.526], [2.474, 7.943, 22.133], [7.722, 5.28, 23.238], [0.634, 2.479, 18.041], [7.89, 10.231, 17.81], [7.723, 6.532, 21.654], [10.17, 7.951, 16.67], [9.472, 7.943, 22.136], [4.616, 5.24, 17.709], [7.72, 3.808, 21.85], [5.969, 2.692, 22.14], [0.721, 9.058, 21.85], [9.47, 4.132, 23.665], [7.723, 0.027, 23.244], [7.72, 1.281, 21.662], [2.402, -0.142, 19.369], [0.722, 0.026, 23.244], [5.976, 9.38, 23.665], [2.472, 4.13, 23.668], [0.296, 6.26, 16.024], [9.531, -0.091, 19.791], [7.725, 9.061, 21.847], [6.02, 7.294, 12.126], [9.478, 3.713, 18.317], [7.754, 4.877, 17.988], [5.967, 1.324, 23.616], [5.972, 7.676, 19.922], [2.47, 6.572, 23.606], [0.621, 6.271, 19.548], [5.972, 6.575, 23.608], [4.221, 5.279, 23.236], [9.468, 8.92, 18.29], [4.218, 3.806, 21.848], [9.47, 9.378, 23.668], [9.473, 1.322, 23.616], [4.116, 1.114, 19.534], [9.449, 5.067, 19.869], [4.192, 1.768, 16.21], [2.469, 1.32, 23.619], [7.728, 6.262, 19.535], [5.969, 4.134, 23.662], [6.037, 3.726, 18.339], [4.314, 10.438, 17.681], [4.021, 7.9, 18.113], [2.47, 2.689, 22.143], [0.722, 6.531, 21.653], [4.222, 6.532, 21.652], [2.474, 9.377, 23.663], [1.508, 8.828, 12.349], [9.474, 6.573, 23.61], [9.418, 2.448, 19.966], [0.356, 5.229, 17.787], [0.722, 1.279, 21.661], [9.414, 7.627, 19.956], [5.752, 3.419, 16.127], [9.47, 2.691, 22.142], [4.375, 6.34, 19.44], [4.219, 1.28, 21.661], [5.975, 7.943, 22.134], [4.617, 6.034, 14.085], [4.224, 0.027, 23.243], [4.226, 9.059, 21.849], [7.82, 3.396, 14.101], [7.763, 1.013, 19.546], [0.722, 3.806, 21.851], [6.05, 2.431, 20.004], [2.416, 0.908, 16.554], [6.006, 9.026, 17.901], [5.982, 5.116, 19.837], [7.731, 7.68, 18.033], [3.877, 8.96, 13.263], [2.412, 7.246, 13.68], [7.68, 1.928, 15.615], [2.353, 0.215, 13.358], [2.314, 9.289, 17.384], [2.415, 6.089, 15.675], [5.844, 9.77, 14.055], [0.672, 1.487, 16.343], [1.399, 6.077, 12.053], [0.906, 1.021, 14.462], [2.515, 5.891, 19.807], [1.115, 8.061, 18.729], [4.13, 0.871, 14.248], [5.772, 8.548, 15.73], [9.348, 5.133, 15.36], [9.601, 2.442, 16.109], [7.036, 1.186, 11.27], [0.516, 7.103, 14.207], [7.683, 2.368, 17.96], [0.545, 2.514, 11.794], [3.2, 3.923, 11.664]]}, "run_times": ["melt and quench of 2 cells with the learned potential PET-MAD, 64 runs (170 atoms): 2,707 to 6,638 s each on 4 vCPUs (AMD EPYC, Intel Xeon).", "r²SCAN relaxation, 128 runs (170 atoms): 291 to 1,567 s each on 16 vCPUs (AMD EPYC, Intel Xeon).", "HSE06 single point, 4 runs (170 atoms): 476 to 1,054 s each on 16 vCPUs (AMD EPYC, Intel Xeon)."]}